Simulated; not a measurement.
{"formula": "Li8PbO6", "space_group": "R-3", "property": "point defect", "of": {"defect": "C on O's site"}, "method": {"name": "r²SCAN supercell at one k-point, searched from several starting structures in PBEsol, corrected for its size, and set against HSE06's band edges", "program": "VASP 6.6.1, with our DFT code for the band edges and the permittivity, and pydefect 0.10.1 for the correction", "known_error": "Twenty-four acceptors' levels were 0.26 eV from measured ones on average, and mostly too deep; formation energies were 0.5 eV off for Schottky and Frenkel pairs, nearly all in halides, and a like calculation of neutral oxygen vacancies was 0.8 eV off."}, "notes": ["Charges from +4 to −2 were calculated, in a supercell of 90 atoms whose images lie 9.9 Å apart. There, at one mean-value k-point, away from Γ, VASP relaxed 25 defect structures with PBEsol, and then, with r²SCAN, the best at each charge that the defect held. A relaxation stops, often at its first step in the second functional, once it is predicted to gain under 4 meV more in the first or 8 meV in the second, and that gain is counted. One that runs out of steps may have up to 50 meV left. The size correction (after Kumagai and Oba) uses a static permittivity of 11.9 to 12.2 by axis.", "The remaining notes are on the crystal's structure and ground state.", "The gap in r²SCAN is typically 20 to 30% too narrow, by our tests."], "caution": "Some of these results are doubtful; see the notes after them.", "values": {"stable_charges": null, "transition_levels": null, "formation_energy_with_fermi_level_at_valence_band_top_eV": null, "formation_energy_with_fermi_level_in_mid_gap_eV": null}, "structure": {"cell": {"a": 5.521, "c": 15.626}, "sites": [["Li", "6c", 0, 0, 0.3491], ["Li", "18f", 0.0199, 0.3712, 0.8787], ["Pb", "3a", 0, 0, 0], ["O", "18f", 0.0083, 0.3559, 0.7507]], "relaxed_in": "r²SCAN", "starting_structure": "a measured one from the Crystallography Open Database"}, "ground_state": {"method": "r²SCAN", "program": "our DFT code", "energy_above_hull_meV_per_atom": 0, "magnetic_order": "none"}, "notes_on_the_results": {"notes": ["The band edges are HSE06's, by our DFT code, 4.1 eV apart. Aligned by the mean electrostatic potential, HSE06's valence-band top lies 0.76 eV below r²SCAN's, and its conduction-band bottom 0.23 eV above r²SCAN's, whose gap is 3.10 eV with the supercell's settings. These values leave out spin–orbit coupling, which widens the ground state's gap by 0.02 eV. Unless it is said below, a deep level stays put while those edges move, so its depth changes by that edge's shift.", "The defect's levels aren't settled, since at a charge of 0 the whole cell rearranged. Started from the same rearrangement, the perfect supercell gains nothing that matters in PBEsol, so the rearrangement is the defect's own, and reaches too far for this cell.", "The study goes on without counting those runs of the defect, so none of the numbers below is settled. As the Fermi level rises through the gap, the defect's charge goes from +4 to +2, then +1, then −1. (+4/+2) lies 1.76 eV above the valence-band top and 2.33 eV below the conduction-band bottom. It takes more than one electron at once, but there the charge +3 lies 0.05 eV higher, so near that a negative U isn't shown. (+2/+1) lies 2.15 eV above the valence-band top and 1.93 eV below the conduction-band bottom: its electron traps itself on and around one Pb (one with 6 O neighbours). That comes from the closed shell's own orbital, counted from the band edge, which avoids the self-interaction that spreads such a carrier. This level moves with that edge, so HSE06's shift is no part of its depth. In our tests an electron that spreads this far over its neighbours came out up to 1 eV deeper than in HSE06, where that charge often wasn't stable. (+1/−1) isn't settled: at a charge of 0, a state that holds its electron may be missing. The charge of −1 may not be stable at all, since the state at a charge of 0 may lie lower.", "At a charge of −1, with one unpaired electron and 71% of the atoms' spin on one C, it has 6 Li at 1.98 to 2.33 Å and 1 Pb at 2.15 Å, where O had 6 Li at 1.87 to 2.49 Å and 1 Pb at 2.19 Å. At a charge of +2, it has 2 O at 1.31 to 1.35 Å, where O had 5 Li at 1.87 to 2.12 Å and 1 Pb at 2.19 Å (of which 5 Li are now 2.99 to 4.67 Å away and 1 Pb is now 2.94 Å away), and lies 2.5 Å off the site, and one Li atom has moved 1.0 Å off its site. At a charge of +4, it has 2 O at 1.31 Å and 2 Li at 2.07 to 2.19 Å, where O had 5 Li at 1.87 to 2.12 Å and 1 Pb at 2.19 Å (of which 3 Li are now 2.12 to 3.93 Å away and 1 Pb is now 3.60 Å away), and lies 1.8 Å off the site, and one Li atom has moved 0.8 Å away from the defect's site. At a charge of +1 the defect has the trapped electron. 30% of its orbital is on one Pb, with 50% in all on four O nearby. The Pb's 6 bonds to O, of 2.11 to 2.62 Å, lengthen by between 0.03 and 0.16 Å.", "Formation energy, not settled: 7.86 eV with the Fermi level in mid-gap (0.26 eV at the valence-band top and 9.32 eV at the conduction-band bottom), under the conditions of growth that favour the defect most, with chemical potentials, counted from the elements at 0 K, of −3.39 eV for C and −1.40 eV for O, in equilibrium with solid Li₂O from the Materials Project, solid PbO from the Materials Project and solid Li₂CO₃ from the Materials Project.", "At a charge of +1 the defect can capture a hole from the valence-band top, which frees 2.15 eV. Its luminescence isn't settled, since its levels aren't, so these numbers are only for information. The atoms then move, by 2.4 amu^½ Å in mass-weighted distance, and give 1.07 eV to phonons, so the emission peaks at 1.09 eV. Of that relaxation, 0.41 eV is the correction for the cell's size, mostly for the ions' polarisation beyond it. The motion and its forces are only those within the cell. By the forces that set off that motion, the phonons' mean energy is 61 meV, and so the Huang–Rhys factor is 17. That makes the band 0.60 eV wide at half its height in the cold, and 0.66 eV at 300 K. The two states' parabolas cross 0.28 eV up, which is the classical barrier to capture without light. Any error in HSE06's gap passes into these energies.", "At a charge of 0 at least one starting structure didn't settle, or rearranged the whole cell, and is left out.", "These further numbers aren't settled. Another state at a charge of 0 isn't counted, since the whole cell rearranged. If it is counted, then by r²SCAN's own states, at +4, +3, +2, +1, 0, −1 and −2, without the trapped one, the metastable (+1/0) lies 1.44 eV below the conduction-band bottom, and (+2/0) lies 1.34 eV below the conduction-band bottom.", "No charge more positive than +4 was calculated, though it may reach one, so a level may be missing, and the formation energy too high. At a charge of +2 it has moved so far that it is really an interstitial beside a vacancy. Only the nearest neighbours are listed, so longer bonds may be left out."]}, "run_times": {"this_property": ["Our DFT code, r²SCAN single point (15 atoms, 4×4×4 k-mesh): 6 s on 4 vCPUs (AMD EPYC).", "Our DFT code, HSE06 single point with band energies (15 atoms, 50 k-points, bands at 2 k-points): 29 s on 16 vCPUs (AMD EPYC).", "Our DFT code, r²SCAN single point with band energies (15 atoms, 196 k-points, bands at 4 k-points): 7 s on 4 vCPUs (AMD EPYC).", "Our DFT code, r²SCAN DFPT Γ-point phonons, permittivity and Born charges with their ground state (15 atoms, 4×4×4 k-mesh, further k-points of its own for the field's response): 15 s on 16 vCPUs (AMD EPYC).", "pydefect, finite-size charge corrections, 29 runs: 2 to 3 s each on 4 vCPUs, summing to 63 s.", "Its runs, timed or not, include those on the perfect crystal, and any on an element, but not those behind its hull of competing phases."]}}